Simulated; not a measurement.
{"formula": "Nd2Be2SiO7", "space_group": "P-42_1m", "property": "electric field gradients and quadrupole couplings", "method": {"name": "r²SCAN", "program": "our DFT code", "known_error": "In our tests on 74 crystals, 83 quadrupole couplings of various elements lay typically 10% from the measured ones, and within 25% four times in five, though small ones can be far off."}, "notes": ["The gradients are for atoms at rest. Vzz is the tensor's principal value of largest size. A coupling is the size of eQVzz/h, for the isotope's tabulated quadrupole moment Q (Stone, IAEA, INDC(NDS)-0833, 2021). A site's number counts its element's sites in the structure's order.", "Any hyperfine field from the 4f moments of Nd is left out.", "The remaining notes are on the crystal's structure and ground state.", "Nd is calculated as trivalent, with its 4f electrons held in the core, so their moment and levels are left out. Its PAW file is pslibrary's, regenerated with an added f projector that was set by agreement with VASP.", "The gap in r²SCAN is usually too narrow, but the 4f levels that are left out, above all Pr's and Tb's, can really lie inside a wide gap, and make the real one narrower still."], "caution": "Some of these results are doubtful; see the notes after them.", "values": {"sites": {"Nd": {"Vzz_1e21_V_per_m2": null}, "Be": {"Vzz_1e21_V_per_m2": -0.47, "asymmetry": 0.56, "isotope": "9Be", "quadrupole_coupling_size_MHz": 0.604, "highest_NQR_line_MHz": 0.318}, "Si": {"Vzz_1e21_V_per_m2": 1.0, "asymmetry": 0.0}, "O1": {"Vzz_1e21_V_per_m2": -1.0, "asymmetry": 0.37, "Vzz_axis": "at right angles to c", "isotope": "17O", "quadrupole_coupling_size_MHz": 0.616, "highest_NQR_line_MHz": 0.18}, "O2": {"Vzz_1e21_V_per_m2": 1.64, "asymmetry": 0.83, "Vzz_axis": "at 21° to its shortest bond (to Be)", "isotope": "17O", "quadrupole_coupling_size_MHz": 1.02, "highest_NQR_line_MHz": 0.276}, "O3": {"Vzz_1e21_V_per_m2": 4.67, "asymmetry": 0.45, "Vzz_axis": "at 13° to its shortest bond (to Si)", "isotope": "17O", "quadrupole_coupling_size_MHz": 2.89, "highest_NQR_line_MHz": 0.836}}}, "structure": {"cell": {"a": 7.471, "c": 4.872}, "sites": [["Nd", "4e", 0.1604, 0.6604, 0.494], ["Be", "4e", 0.365, 0.865, 0.0359], ["Si", "2a", 0, 0, 0], ["O", "2c", 0, 0.5, 0.8312], ["O", "4e", 0.3592, 0.8592, 0.7128], ["O", "8f", 0.0766, 0.1641, 0.8103]], "relaxed_in": "r²SCAN", "starting_structure": "a measured one from the Crystallography Open Database"}, "ground_state": {"method": "r²SCAN", "program": "our DFT code", "energy_above_hull_meV_per_atom": 0, "magnetic_order_without_4f_moments": "none"}, "notes_on_the_results": {"notes": ["In 10²¹ V/m², Vzz comes out as −20.6 (asymmetry 0.23) at Nd. That isn't given as a value, since the 4f electrons are frozen as a round shell, which leaves out their own gradient.", "By Löwdin's projections, O1's p orbital along the axis of Vzz holds 1.69 electrons, and the two across it 1.67 each on average; O2's p orbital along the axis of Vzz holds 1.66 electrons, and the two across it 1.69 each on average; O3's p orbital along the axis of Vzz holds 1.61 electrons, and the two across it 1.74 each on average. These counts move charge from anions to cations, so they compare only between sites with like neighbours, and to about 0.03 electron. In our tests an imbalance of under 0.2 electron followed the gradient poorly.", "Where the asymmetry is near 1, Vzz's sign and axis say little."]}, "run_times": {"this_property": ["Our DFT code, r²SCAN single point with electric field gradients (24 atoms, 144 k-points): 21 s on 4 vCPUs (AMD EPYC).", "Our DFT code, r²SCAN single point (24 atoms, 144 k-points): 46 s on 4 vCPUs (AMD EPYC).", "Together these used 4.5 vCPU-minutes."]}}